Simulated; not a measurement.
{"formula": "BaPr2Sc2O7", "space_group": "P4_2/mnm", "property": "point defect", "of": {"defect": "La on Ba's site"}, "method": {"name": "HSE06 supercell at one k-point, with the atoms held where r²SCAN left them after a search in PBEsol, and corrected for its size", "program": "VASP 6.6.1, with our DFT code for the band gap and the permittivities, and pydefect 0.10.1 for the correction"}, "notes": ["Charges from +1 to −1 were calculated, in a supercell of 192 atoms whose images lie 11.6 Å apart. There, at one mean-value k-point, away from Γ, VASP relaxed ten defect structures with PBEsol, and then, with r²SCAN, the best at each charge that the defect held. A relaxation stops, often at its first step in the second functional, once it is predicted to gain under 4 meV more in the first or 8 meV in the second, and that gain is counted. One that runs out of steps may have up to 50 meV left. The size correction (after Kumagai and Oba) uses a static permittivity of 21.", "Only the nearest neighbours are listed, so longer bonds may be left out.", "The remaining notes are on the crystal's structure and ground state.", "Pr is calculated as trivalent, with its 4f electrons held in the core, so their moment and levels are left out. Its PAW file is pslibrary's, regenerated with an added f projector that was set by agreement with VASP.", "Pr's filled 4f level can really lie above the anions' bands, and narrow the gap greatly.", "The gap in r²SCAN is usually too narrow, unless a real 4f level lies inside it."], "caution": "Some of these results are doubtful; see the notes after them.", "values": {"host_band_gap_eV": 5.18, "stable_charges": null, "transition_levels": [{"charges": "+1/0", "above_valence_band_eV": null, "below_conduction_band_eV": null}]}, "structure": {"cell": {"a": 5.812, "c": 20.51}, "sites": [["Ba", "4f", 0.2408, 0.2408, 0], ["Pr", "8j", 0.2278, 0.2278, 0.1836], ["Sc", "8j", 0.2436, 0.2436, 0.3996], ["O", "4e", 0, 0, 0.0939], ["O", "4e", 0, 0, 0.3736], ["O", "4g", 0.283, 0.717, 0], ["O", "8h", 0, 0.5, 0.1116], ["O", "8j", 0.3087, 0.3087, 0.2918]], "relaxed_in": "r²SCAN", "starting_structure": "a calculated one from the Materials Project"}, "ground_state": {"method": "r²SCAN", "program": "our DFT code", "energy_above_hull_meV_per_atom": 0, "magnetic_order_without_4f_moments": "none"}, "notes_on_the_results": {"notes": ["VASP then ran HSE06 on two of the defect's structures and on the perfect cell, with the atoms held. Those are the states that were stable in r²SCAN or might become so, with any other spin that lay lowest in PBEsol but that neither of the two could hold, and the hybrid hasn't tested any other charge. The valence-band top is the perfect cell's highest level, moved by r²SCAN's step from its k-point to the true top, and the gap of 5.2 eV is HSE06's by our DFT code. The 4f electrons of Pr are held in the core, so any band edge, level or trapping that they would bring is left out.", "The study in r²SCAN has these doubts. At a charge of 0 the electron settles on La, whose empty 4f levels r²SCAN puts too low, so that charge's energy and levels aren't settled. The hybrid ran only on its structures, so a level beside a charge of 0 isn't settled here either.", "As the Fermi level rises through the gap, the defect's charge seems to go from +1 to 0. (+1/0) isn't settled: at a charge of 0, the study in r²SCAN, with self-interaction taken out, traps its electron, and the hybrid binds it less than that study does, and by under 0.6 eV if at all, on a structure from that study. It isn't known whether the defect can turn negative.", "Counting from the valence-band top, the study from r²SCAN's energies, in the same gap, has (+1/0) at 4.56 eV. That study's energy at a charge of 0 isn't plain r²SCAN's, whose self-interaction tends to spread a carrier. The trapped electron's energy is taken from its orbital, as calculated in the same structure without that carrier. Not all of that study's levels are settled.", "At a charge of +1, it has 12 O at 2.45 to 3.43 Å, where Ba had 12 O at 2.76 to 3.36 Å.", "With self-interaction taken out, the study in r²SCAN traps an electron 0.62 eV from the conduction-band bottom, at a charge of 0. Methods can differ by half an eV or more on such a carrier, even on one structure.", "Where La has a partly filled d or f shell, its levels are less sure, since its structures and spins come from semilocal functionals, and a hybrid too can misplace such a shell. At a charge of −1 the extra electrons spread widely from each of the search's usual starting structures that settled in PBEsol, whose conduction band lies too low. So four distorted starting structures were relaxed again at a k-point where that band lies 0.49 eV higher. None gave a settled structure with those electrons localised in the gap. A DX centre isn't ruled out.", "These further numbers aren't settled. A state at a charge of 0 isn't counted, since a carrier is bound less than in r²SCAN with its self-interaction taken out. If it is counted, then by HSE06's own states, at +1 and 0, (+1/0) lies 0.49 eV inside the conduction band.", "No starting structure put a second electron into the first one's distortion, so a state with two may lie lower than any here, which would deepen its level or add one.", "HSE06 often makes so wide a gap too narrow, by a few tenths of an eV or, in the widest, by over 2 eV, so levels may lie further from one edge or both than is given, and one just inside the true gap may be missed."], "on_the_method": {"known_error": "Twenty donors' levels were 0.13 eV from measured ones on average, but the eight deeper than 0.1 eV were 0.3 off and the worst 1.2."}}, "run_times": {"this_property": ["Our DFT code, r²SCAN single point (48 atoms, 16 k-points): 26 s on 4 vCPUs (AMD EPYC).", "Our DFT code, HSE06 single point with band energies (48 atoms, 16 k-points, bands at 1 k-point): 3.0 min on 32 vCPUs (Intel Xeon).", "Our DFT code, r²SCAN single point with band energies (48 atoms, 36 k-points, bands at 4 k-points): 16 s on 16 vCPUs (AMD EPYC).", "Our DFT code, r²SCAN DFPT Γ-point phonons, permittivity and Born charges with their ground state (48 atoms, 16 k-points, 16-point k-mesh for the field's response in a reduced basis): 40 min on 16 vCPUs (AMD EPYC).", "pydefect, finite-size charge corrections, 17 runs: 2 to 9 s each on 4 vCPUs, summing to 68 s.", "Its runs, timed or not, include those on the perfect crystal, and the semilocal search for the defect's structures."]}}